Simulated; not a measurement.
{"formula": "Ag2CuAuF6", "space_group": "P-1", "property": "Bader charges", "method": {"name": "r²SCAN, with Bader's analysis of the density", "program": "our DFT code", "known_error": "In our tests on over 100 crystals, our DFT code's and VASP's mean charges of an element differed by 0.01 e in the median, and by about 0.3 e at most, in perchlorates, where our DFT code's match a calculation with all the electrons."}, "notes": ["A Bader charge is not an oxidation state: in a salt it's usually smaller, and in an alloy it also counts how the atoms share the space.", "Our own script averages the atoms' charges, and gives any maximum of the density on a bond between two like atoms of a non-metal or metalloid to those atoms.", "The values leave out spin–orbit coupling.", "The remaining notes are on the crystal's structure and ground state.", "r²SCAN can choose the wrong magnetic order, or give one to a crystal that really has none."], "caution": "The crystal's structure or ground state is in some doubt; see the notes after the results.", "values": {"mean_charges_e": {"Ag": 0.79, "Cu": 1.41, "Au": 1.1, "F": -0.68}, "mean_basin_volumes_Å3": {"Ag": 18.1, "Cu": 8.7, "Au": 17.8, "F": 12.2}}, "structure": {"cell": {"a": 5.114, "b": 5.665, "c": 5.63, "alpha": 116.84, "beta": 89.62, "gamma": 108.71}, "sites": [["Ag", "2i", 0.3011, 0.4908, 0.7092], ["Cu", "1a", 0, 0, 0], ["Au", "1f", 0.5, 0, 0.5], ["F", "2i", 0.1156, 0.8016, 0.5841], ["F", "2i", 0.2548, 0.3573, 0.0796], ["F", "2i", 0.2859, 0.9154, 0.1352]], "relaxed_in": "r²SCAN", "starting_structure": "a calculated one from the Alexandria database"}, "ground_state": {"method": "r²SCAN", "program": "our DFT code", "energy_above_hull_meV_per_atom": 68, "magnetic_order": "antiferromagnetic"}, "notes_on_the_results": {"notes": ["The remaining notes are on the crystal's structure and ground state.", "Without a U, the gap in r²SCAN of a compound with moments on an open d shell can be several times too narrow."]}, "run_times": {"this_property": ["Our DFT code, r²SCAN single point with Bader charges (20 atoms, 144 k-points, spin-polarised): 73 s on 16 vCPUs (AMD EPYC)."]}}